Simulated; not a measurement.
{"formula": "PbClF", "space_group": "Pnma", "property": "spin–orbit splittings at the band edges", "method": {"name": "r²SCAN with spin–orbit coupling", "program": "dft", "known_error": "In our tests on 11 semiconductors with no atom heavier than tellurium, r²SCAN's split-off energies were typically 5% under the measured ones (in Carrier and Wei, arXiv:cond-mat/0403409), while its gaps are usually too narrow, and its spin splittings have had only one test against measurement (Sakano et al., arXiv:1205.3005)."}, "notes": ["The bands, and so the gap, were made self-consistent with spin–orbit coupling, with no atom moved.", "The crystal has an inversion, which with time reversal keeps every level twofold, so no band's spins are split.", "Coordinates of k are in the reciprocal axes of the conventional cell.", "The remaining notes are on the crystal's structure and ground state.", "Without spin–orbit coupling, the gap in r²SCAN of a halide of Tl or Pb is typically about 10% too narrow.", "With spin–orbit coupling a gap in r²SCAN is usually too narrow, so it needn't be nearer the real one than the gap without."], "caution": "The crystal's structure or ground state is in some doubt; see the notes after the results.", "values": {"r²SCAN_gap_without_the_coupling_eV": 4.18, "r²SCAN_gap_with_the_coupling_eV": 3.75, "valence_top_at": "near k = (0, 0.46, 0)", "conduction_bottom_at": "near k = (0.29, 0, 0)", "valence_spin_splitting_meV": 0, "valence_spin_splitting_coefficient_α_eV_Å": 0, "conduction_spin_splitting_meV": 0, "conduction_spin_splitting_coefficient_α_eV_Å": 0}, "measured": ["Measured on PbClF (P4/nmm): band gap 5.2 eV (single crystal, reflection spectroscopy).", "Measured on PbClF (P4/nmm): optical gap 4.59 eV (single crystal, transmission edge)."], "structure": {"cell": {"a": 7.162, "b": 4.095, "c": 8.575}, "sites": [["Pb", "4c", 0.2069, 0.25, 0.099], ["Cl", "4c", 0.4637, 0.25, 0.8239], ["F", "4c", 0.3761, 0.25, 0.4538]], "relaxed_in": "r²SCAN", "starting_structure": "a calculated one from the Alexandria database"}, "ground_state": {"method": "r²SCAN", "program": "dft", "energy_above_hull_meV_per_atom": 15, "magnetic_order": "none"}, "notes_on_the_results": {"notes": ["Without the coupling, neither edge is a threefold level that lies clear of the other bands, so no split-off energy is given.", "The remaining notes are on the crystal's structure and ground state.", "The crystal lies 15 meV per atom above another structure of this formula, a measured one (COD 1536802) in space group P4/nmm."]}, "run_times": {"this_property": ["r²SCAN+SOC single point with band energies (12 atoms, 40 k-points, with a search for the band edges over many further k-points): 29 s on 16 vCPUs (Intel Xeon)."]}}